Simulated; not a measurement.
{"material": "amorphous SiO₂/largely crystalline HfO₂ with an oxide layer of Ac, at 10.9×10¹⁴ cations/cm²", "family": "thinner and thicker dipole layers between amorphous silica and largely crystalline hafnia", "design": {"dopant": "Ac", "codopant": null, "share": 50, "cations": 12}, "added_cations_1e14_per_cm2": {"Ac": 10.88}, "method": "Learned potentials made this structure. NEP89 quenched the two films, and PET-MAD relaxed them, and then, with every mass set to 25 u, melted the middle of the stack at 5000 K, held it at 3200 K for 4.5 ps, cooled it to 1400 K in 9 ps and then to 100 K, and relaxed it. r²SCAN at 500 eV (PAW, Γ point, dipole correction) then relaxed it for up to 12 steps, towards 0.12 eV/Å. Atoms tagged 0 stayed where the potentials put them, and those tagged 2 moved as one body. The undoped stacks' and crystalline oxides' values were calculated beforehand in the DFT code, with the same PAW files. A threshold shift is the vacuum step of a blank, which is the same stack with a layer of HfO₂, less this stack's. The blank's layer has as many cations as this one. What HSE06 adds to the blank is taken from a blank with eight. No cell was tested for whether bonds still join the silica to the hafnia.", "check_against_measurements": "At this dose the method failed its check. With La, Al and Y, mean shifts from the blank were 0.37 V off, where predicting no shift gives 0.29, though the three came out in the measured order. From the stack with no layer, which wasn't the check's zero, they were 0.20 V off. The measured values were interpolated or scaled from other doses, and the other elements and quantities are unchecked at this one. No measured shift was compared for Ac.", "limits": "There is no silicon channel, gate metal or fixed charge, and the layer was put at the interface by hand. The potentials have no explicit long-range electrostatics. PET-MAD's energies favour large dipoles more than r²SCAN's do, so it probably exaggerates differences between layers. The slab's free faces can set its gap. The melt's height is fixed by an assumed volume for each oxide, which the added thickness mostly repeats.", "note": "This is one small glass. Its step scatters from glass to glass by 0.6 to 1.2 V, depending on the layer, so only the mean of many is a prediction. A state's shares are as the DFT code divides it among the atoms, and another division would give other shares.", "zero_of_the_shifts": "The blank only adds HfO₂ to HfO₂, which should shift nothing, yet its vacuum step lies 0.41 ± 0.05 V from that of the stack with no layer, for an unknown cause. So the zero of these shifts is unsure by about that much, and those from the blank were mostly more negative than the measured ones.", "threshold_shift_of_all_cells_V": {"mean": -0.761, "standard_error": 0.081, "cells": 127, "mean_from_the_stack_with_no_layer": -0.349}, "r2SCAN": {"vacuum_step_hafnia_less_silica_eV": -2.003, "slab_gap_eV": 4.142, "highest_filled_state_shares": {"O": 0.94, "Si": 0.01, "Hf": 0.01, "Ac": 0.04}, "lowest_empty_state_shares": {"O": 0.53, "Si": 0.01, "Hf": 0.29, "Ac": 0.17}, "threshold_shift_V": 1.303, "largest_force_left_eV_per_angstrom": 0.101, "dopants": {"Ac": {"effective_coordination_number": 5.67, "oxygen_bond_angstrom": 2.543, "share_of_its_oxygens_on_Si": 0.35, "share_of_its_oxygens_on_Hf": 0.61}}, "Si_O_Si_bridges": 41, "oxygens_on_one_Si": 14, "O_O_bonds": 0}, "structure_from_the_learned_potentials": {"cell_angstrom": [10.5, 10.5, 32.0], "elements": "O O O O O O Si Si O Si Si O Si Si O O O Si O O O O O Si O Si O O O O O O Si O O Si Si Si O Si O O O O Si O O O Si O O Si Si Si O Si O O O Si O Si O O O Si O O O Si O O O Hf O Hf O O Hf O O O O O Hf Hf O O O O O O Hf O Hf O O O O Hf O O O O O O Hf Hf Hf Hf O O Hf O O O Hf Hf O O O Hf O O O Hf Hf Hf O Hf O O O Hf Hf O O Hf O O O O O Hf O O Ac O O Ac O O Ac Ac O O O O O Ac O Ac O Ac Ac Ac O Ac Ac O O O Ac O", "tags": "010010110101110000001111100001100101110110010101000011100010001111111111211221122212122212112112111122211112121122222122212122222121121112112111111111111111111111111111111111", "positions_angstrom": [[6.141, 8.973, 7.545], [8.014, 3.506, 10.99], [9.391, 1.949, 9.305], [10.166, 5.298, 6.499], [0.778, 7.568, 10.006], [6.963, 2.756, 8.658], [8.325, 3.222, 9.456], [1.527, 9.14, 12.683], [1.742, 6.793, 5.727], [3.863, 8.651, 10.716], [8.683, 5.002, 7.105], [8.917, 0.439, 11.41], [10.419, 3.066, 14.133], [5.772, 3.159, 16.247], [5.403, 3.307, 6.7], [3.148, 7.397, 7.904], [1.824, 9.548, 8.228], [3.17, 6.574, 6.499], [3.683, 3.306, 8.678], [4.172, 9.455, 9.295], [5.877, 9.327, 14.474], [9.547, 4.406, 14.373], [7.308, 6.327, 13.289], [3.693, 3.366, 10.316], [4.011, 7.051, 10.406], [0.199, 6.823, 6.25], [8.494, 9.266, 6.821], [4.538, 7.1, 5.771], [6.724, 8.22, 5.25], [4.032, 1.949, 11.062], [2.418, 9.069, 11.334], [7.877, 6.436, 6.884], [0.592, 8.653, 8.815], [2.265, 3.944, 10.832], [10.077, 9.801, 9.299], [9.035, 0.43, 9.777], [10.443, 7.006, 11.234], [5.99, 9.578, 12.863], [7.638, 0.006, 9.06], [7.433, 7.174, 11.898], [6.797, 2.368, 15.293], [3.407, 5.007, 6.751], [8.854, 4.558, 8.679], [0.213, 5.443, 11.528], [5.357, 8.448, 6.188], [0.835, 2.727, 15.419], [4.016, 9.436, 6.53], [4.33, 2.364, 16.452], [8.147, 7.855, 6.039], [7.968, 3.675, 6.42], [6.979, 1.038, 6.712], [7.304, 10.127, 7.533], [4.6, 1.644, 12.58], [5.136, 5.903, 10.11], [9.076, 9.849, 13.946], [4.506, 4.257, 7.667], [0.11, 7.644, 7.652], [5.345, 5.358, 8.58], [7.211, 8.743, 12.222], [3.329, 9.028, 7.979], [9.567, 7.525, 5.272], [6.842, 2.643, 7.048], [5.018, 3.111, 13.145], [5.962, 0.701, 12.582], [3.527, 1.139, 13.676], [9.651, 0.347, 12.845], [4.742, 4.509, 10.858], [0.423, 7.88, 12.544], [8.863, 7.142, 11.154], [1.444, 4.557, 12.07], [0.725, 0.058, 12.598], [4.753, 9.008, 12.008], [10.35, 3.551, 26.748], [5.471, 9.698, 19.194], [10.126, 5.134, 22.858], [10.348, 10.242, 25.223], [5.098, 9.123, 24.935], [6.626, 6.168, 18.309], [6.071, 6.615, 20.213], [5.098, 6.401, 24.736], [5.099, 3.872, 24.926], [6.846, 3.552, 26.745], [6.108, 1.093, 19.785], [8.598, 9.127, 24.93], [7.555, 9.256, 21.716], [6.848, 4.99, 25.216], [10.351, 6.358, 26.688], [10.346, 1.108, 26.7], [6.92, 10.447, 23.171], [1.597, 9.122, 24.931], [8.053, 5.767, 20.579], [1.698, 4.846, 20.021], [1.597, 7.649, 26.32], [1.686, 1.708, 18.469], [5.153, 0.879, 22.53], [8.599, 3.876, 24.934], [1.773, 7.184, 22.028], [6.323, 2.488, 22.478], [8.66, 0.284, 20.963], [5.123, 4.133, 22.201], [5.106, 1.15, 24.739], [8.598, 6.404, 24.733], [3.345, 8.798, 26.75], [3.253, 4.693, 23.032], [3.38, 10.385, 23.123], [0.219, 10.373, 22.98], [8.139, 1.005, 19.101], [1.598, 2.402, 26.324], [7.557, 4.28, 18.994], [5.098, 7.651, 26.322], [9.71, 10.252, 18.438], [4.581, 7.848, 19.552], [10.35, 4.988, 25.216], [3.349, 6.355, 26.692], [1.603, 6.399, 24.734], [10.346, 8.799, 26.747], [3.348, 10.236, 25.222], [8.388, 6.21, 22.538], [6.847, 6.358, 26.691], [6.848, 8.8, 26.748], [8.599, 1.156, 24.739], [1.78, 1.136, 22.527], [1.6, 3.869, 24.93], [3.802, 2.229, 21.719], [3.349, 3.549, 26.747], [3.349, 4.988, 25.217], [8.597, 7.654, 26.318], [5.1, 2.404, 26.321], [3.351, 1.107, 26.691], [0.64, 8.725, 21.613], [1.594, 1.149, 24.742], [5.804, 4.266, 20.262], [3.837, 10.489, 18.432], [6.848, 10.242, 25.224], [1.184, 10.292, 18.748], [8.706, 7.589, 16.174], [6.892, 4.926, 23.072], [8.599, 2.404, 26.325], [7.193, 8.468, 19.846], [0.717, 8.299, 19.65], [6.853, 1.109, 26.699], [1.673, 10.423, 20.847], [4.299, 7.859, 16.553], [1.517, 4.901, 21.955], [0.915, 3.207, 12.851], [5.358, 9.699, 21.347], [3.56, 9.996, 15.688], [6.699, 7.466, 22.255], [8.479, 2.837, 20.071], [9.051, 7.529, 18.51], [2.183, 5.366, 13.257], [2.11, 8.842, 14.145], [4.1, 2.354, 19.072], [2.673, 7.056, 18.187], [4.628, 6.009, 21.46], [0.908, 2.858, 22.126], [9.393, 1.841, 13.659], [9.26, 8.056, 21.965], [6.47, 6.497, 10.784], [7.304, 3.826, 13.097], [6.256, 3.307, 17.784], [3.161, 3.589, 14.608], [1.72, 9.124, 17.238], [0.34, 3.579, 17.766], [0.074, 6.757, 14.884], [8.099, 0.418, 15.797], [6.921, 10.159, 17.786], [8.739, 2.338, 22.473], [6.314, 6.966, 15.739], [8.803, 2.113, 17.544], [1.304, 5.764, 16.645], [9.111, 5.12, 18.099], [4.11, 7.804, 22.759], [5.437, 4.616, 15.561]]}, "structure_after_r2SCAN": {"cell_angstrom": [10.5, 10.5, 32.0], "elements": "O O O O O O Si Si O Si Si O Si Si O O O Si O O O O O Si O Si O O O O O O Si O O Si Si Si O Si O O O O Si O O O Si O O Si Si Si O Si O O O Si O Si O O O Si O O O Si O O O Hf O Hf O O Hf O O O O O Hf Hf O O O O O O Hf O Hf O O O O Hf O O O O O O Hf Hf Hf Hf O O Hf O O O Hf Hf O O O Hf O O O Hf Hf Hf O Hf O O O Hf Hf O O Hf O O O O O Hf O O Ac O O Ac O O Ac Ac O O O O O Ac O Ac O Ac Ac Ac O Ac Ac O O O Ac O", "tags": "010010110101110000001111100001100101110110010101000011100010001111111111211221122212122212112112111122211112121122222122212122222121121112112111111111111111111111111111111111", "positions_angstrom": [[6.141, 8.973, 7.545], [8.049, 3.509, 10.987], [9.391, 1.949, 9.305], [10.166, 5.298, 6.499], [0.853, 7.556, 9.975], [6.963, 2.756, 8.658], [8.329, 3.22, 9.46], [1.598, 9.108, 12.644], [1.742, 6.793, 5.727], [3.934, 8.627, 10.709], [8.683, 5.002, 7.105], [8.958, 0.448, 11.384], [10.627, 2.97, 14.118], [6.024, 2.965, 16.174], [5.403, 3.307, 6.7], [3.148, 7.397, 7.904], [1.824, 9.548, 8.228], [3.17, 6.574, 6.499], [3.683, 3.306, 8.678], [4.172, 9.455, 9.295], [6.071, 9.283, 14.362], [9.816, 4.328, 14.43], [7.473, 6.288, 13.191], [3.746, 3.352, 10.311], [4.063, 7.03, 10.399], [0.199, 6.823, 6.25], [8.494, 9.266, 6.821], [4.538, 7.1, 5.771], [6.724, 8.22, 5.25], [4.098, 1.931, 11.018], [2.491, 9.035, 11.311], [7.877, 6.436, 6.884], [0.592, 8.653, 8.815], [2.322, 3.964, 10.781], [10.077, 9.801, 9.299], [9.04, 0.434, 9.765], [10.517, 6.968, 11.194], [6.139, 9.56, 12.76], [7.638, 0.006, 9.06], [7.543, 7.129, 11.799], [7.066, 2.119, 15.282], [3.407, 5.007, 6.751], [8.854, 4.558, 8.679], [0.298, 5.419, 11.543], [5.357, 8.448, 6.188], [1.034, 2.47, 15.355], [4.016, 9.436, 6.53], [4.549, 2.226, 16.357], [8.147, 7.855, 6.039], [7.968, 3.675, 6.42], [6.979, 1.038, 6.712], [7.304, 10.127, 7.533], [4.721, 1.606, 12.516], [5.181, 5.878, 10.117], [9.154, 9.789, 13.828], [4.506, 4.257, 7.667], [0.11, 7.644, 7.652], [5.345, 5.358, 8.58], [7.317, 8.71, 12.059], [3.329, 9.028, 7.979], [9.567, 7.525, 5.272], [6.842, 2.643, 7.048], [5.152, 3.055, 13.104], [6.089, 0.671, 12.434], [3.673, 1.039, 13.599], [9.741, 0.323, 12.78], [4.796, 4.488, 10.855], [0.48, 7.857, 12.499], [8.95, 7.095, 11.011], [1.558, 4.55, 12.057], [0.814, 0.028, 12.542], [4.846, 8.98, 11.977], [10.842, 3.35, 26.614], [5.798, 9.46, 19.15], [10.625, 4.924, 22.754], [10.84, 10.04, 25.088], [5.591, 8.922, 24.801], [7.078, 5.888, 18.153], [6.542, 6.328, 20.056], [5.59, 6.2, 24.602], [5.591, 3.67, 24.792], [7.339, 3.35, 26.611], [6.391, 0.824, 20.012], [9.09, 8.925, 24.795], [7.977, 8.984, 21.593], [7.34, 4.788, 25.082], [10.843, 6.156, 26.553], [10.838, 0.906, 26.565], [7.378, 10.222, 23.029], [2.09, 8.92, 24.796], [8.53, 5.573, 20.444], [2.295, 4.57, 19.923], [2.09, 7.448, 26.185], [2.113, 1.556, 18.336], [5.665, 0.664, 22.221], [9.092, 3.675, 24.799], [2.185, 7.012, 21.853], [6.809, 2.273, 22.428], [9.116, 0.009, 20.833], [5.632, 3.902, 22.087], [5.598, 0.949, 24.604], [9.091, 6.202, 24.599], [3.838, 8.596, 26.615], [3.733, 4.527, 22.934], [3.886, 10.208, 22.98], [0.693, 10.188, 22.891], [8.484, 0.868, 19.11], [2.091, 2.201, 26.19], [8.025, 3.988, 18.756], [5.59, 7.449, 26.188], [10.101, 10.35, 18.228], [5.016, 7.563, 19.451], [10.843, 4.786, 25.082], [3.841, 6.153, 26.557], [2.095, 6.197, 24.599], [10.839, 8.597, 26.612], [3.84, 10.034, 25.087], [8.871, 5.983, 22.366], [7.34, 6.156, 26.556], [7.341, 8.598, 26.614], [9.092, 0.955, 24.604], [2.292, 0.952, 22.39], [2.092, 3.668, 24.795], [4.242, 2.062, 21.632], [3.842, 3.347, 26.612], [3.842, 4.786, 25.082], [9.09, 7.452, 26.184], [5.592, 2.202, 26.186], [3.843, 0.905, 26.556], [1.059, 8.576, 21.485], [2.087, 0.948, 24.607], [6.301, 4.049, 20.16], [4.101, 10.222, 18.51], [7.341, 10.04, 25.089], [1.591, 10.164, 18.612], [9.064, 7.58, 16.093], [7.407, 4.691, 22.956], [9.091, 2.202, 26.191], [7.579, 8.237, 19.718], [1.083, 8.213, 19.523], [7.345, 0.908, 26.564], [2.052, 10.309, 20.722], [4.717, 7.822, 16.532], [2.015, 4.694, 21.837], [1.126, 3.175, 12.846], [5.778, 9.317, 21.278], [3.85, 9.938, 15.555], [7.201, 7.218, 22.195], [8.781, 2.647, 20.122], [9.451, 7.366, 18.411], [2.301, 5.39, 13.221], [2.198, 8.762, 14.091], [4.428, 2.214, 19.008], [3.101, 6.958, 18.065], [5.145, 5.771, 21.375], [1.41, 2.673, 22.028], [9.56, 1.804, 13.6], [9.721, 7.846, 21.828], [6.537, 6.474, 10.717], [7.478, 3.714, 13.174], [6.456, 3.119, 17.732], [3.338, 3.607, 14.627], [2.007, 8.965, 17.08], [0.807, 3.449, 17.655], [0.552, 6.683, 14.799], [8.556, 0.283, 15.839], [7.229, 10.161, 17.83], [9.253, 2.131, 22.391], [6.698, 6.886, 15.618], [8.958, 2.278, 17.667], [1.994, 5.4, 16.421], [9.622, 4.995, 18.055], [4.535, 7.566, 22.625], [5.793, 4.44, 15.476]]}, "run_times": ["melt and quench of 2 cells with the learned potential PET-MAD, 64 runs (174 atoms): 2,699 to 5,147 s each on 4 vCPUs (AMD EPYC, Intel Xeon).", "r²SCAN relaxation, 128 runs (174 atoms): 419 to 4,135 s each on 16 vCPUs (AMD EPYC, Intel Xeon).", "a step, with no result as it stopped with an error, 8 runs: 7 to 9 s each on 16 vCPUs (AMD EPYC, Intel Xeon)."]}